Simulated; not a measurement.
{"property": "core-level binding energies and their shifts (XPS)", "surface": "Ir(111), with a quarter layer of O in fcc hollows (2×2)", "species": "WOCl4 (tetrachlorooxotungsten), after a reaction on the surface. It is split into Cl3OW (bonded to the surface's Ir and O) and Cl (bonded to the surface's Ir). Within the adsorbate 1 W–Cl bond opened. Within the slab 2 Ir–O bonds opened.", "structure_from": "r²SCAN+rVV10 in our DFT code relaxed it, after a search with a learned potential. That search was for the whole adsorbate and met this product on the way, so other products may lie lower, and the barrier to it wasn't calculated. In that functional it lies at -3.01 eV from the clean slab and the free adsorbate.", "series": ["Core levels of the products of the adsorption of compounds of W on Ir(111), with a quarter layer of O in fcc hollows (2×2), changing the ligands"], "slab": "The slab was cut from the bulk crystal, with 4 atomic layers. The lowest 2 are held at the bulk's places. Here its cell has 64 Ir, 5 O, W and 4 Cl in all, on 1.02 nm², which makes 0.98 of the added species per nm².", "definition": "A binding energy is the energy that takes one electron out of that atom's core shell, with the other electrons relaxed and the nuclei held, as in the main line of an X-ray photoelectron spectrum (XPS). It counts from the Fermi level. For a shift from a gas, the clean face's work function is added. A shift is this line less the other, so that a positive one is a higher binding energy. Its initial-state part is the change in the depth of the shell's Kohn–Sham level without a hole, and its final-state part is the rest, which is negative where the hole is better screened. Satellites, multiplets and vibrations are left out.", "method": "Plane-wave PAW DFT in VASP 6.6.1, in r²SCAN, RPBE and PBEsol, all on that one structure, with a cutoff of 450 eV, real-space projectors, Gaussian smearing of 0.15 eV, a shifted 3×3 mesh, and the Coulomb kernel cut off across the vacuum. The PAW files are Ir, O, W_sv_GW and Cl_GW. Each energy is the difference of two self-consistent total energies, with and without the hole (ΔSCF). The hole is spherical and has no spin, and the rest of the core is frozen. The runs have no spin. The electron goes to the Fermi level. Our own classical correction, for a charge and its mirror image with the calculated dipole, takes out the repulsion of the hole's periodic images. Charges are Bader's, from critic2, and count the hole's own. They're only a rough guide to a shift, since a hole makes its atom's basin swell, and the border between two atoms of one element moves easily. So a species' gain of Bader electrons overstates what the hole draws from the slab, most of all where its atom is bonded to the surface. A bond here is a distance within about 0.4 Å of the sum of two covalent radii.", "scale": "The calculation gives only differences, so each functional is made to match one measured line of each element, which no shift depends on: W 4f7/2 at 31.4 eV from the Fermi level in tungsten (as given by the X-Ray Data Booklet); Cl 2p3/2 at 207.39 eV in HCl gas (as given by Beach, 1985); O 1s at 539.9 eV in H2O gas (as given by Ozaki et al., 2016); Ir 4f7/2 at 60.8 eV from the Fermi level in iridium (as given by the X-Ray Data Booklet).", "known_errors": "Our lab check was on faces of metals, clean and with atoms or small molecules. r²SCAN missed 19 measured shifts of the substrate's own top atoms by 0.07 eV on average, or 20% of their mean size (RPBE by 0.06 eV and PBEsol by 0.06 eV), and by 0.1 at most, and had the right sign in 15 of the 15 of 0.2 eV or more. It missed 34 binding energies by 0.20 eV on average, or 0.05% (RPBE by 0.26 eV and PBEsol by 0.27 eV), and by 0.7 at most. In a change of those from one species or surface to another it missed by 0.29 eV, or 23% of the changes' mean size. That met our own marks. It had no case like this one, with such a species on this sort of substrate, so these values' errors may be larger. A transition metal's own line in a compound is less sure: r²SCAN missed 6 measured shifts of Ti, Cr, Fe and Co between gases by 0.45 eV on average, or 18% (HSE06 by 0.30 eV). The scale of W is set in a metallic crystal, and carries over to other materials less well. On such scales r²SCAN's binding energies of gases were off from measurements by -0.1 to +0.1 eV for Sn, -1.2 to -0.3 eV for Ti, -1.1 to -0.3 eV for Cr, +0.3 to +0.4 eV for Fe and +0.2 to +0.9 eV for Co (at most 0.3%), and no other element was tested. A distance between such a line and another element's has that error too, and shifts between like compounds should be surer. On the molecules by which we chose the PAW files, r²SCAN's shifts differed on average from those of all-electron PySCF, whose whole core relaxes, by 0.07 eV for W (1%; 4 molecules; 0.03 eV in the final-state part alone), 0.09 eV for Cl (3%; 7 molecules; 0.03 eV in the final-state part alone) and 0.03 eV for O (2%; 8 molecules; 0.05 eV in the final-state part alone). No all-electron calculation has tested the frozen core of Ir. In tests on Al, Cu or Ru, a line moved by 0.02 eV on average and 0.07 at most with the holes twice as far apart, at the same coverage (6 holes, in PBEsol); by 0.01 eV on average and 0.02 at most with a finer k-mesh (6 holes, in PBEsol); by 0.04 eV on average and 0.14 at most with a cutoff of 600 eV and exact projectors (6 holes, in r²SCAN). At the top of a tall species the holes' distance moved one by 0.11 eV. No thicker slab of a metal was tested. No shift of a surface species from a free molecule was checked against measurements, and such a one also has the error of the face's vacuum level. The lines are for this coverage, and include the field of the species in the other cells. In three PBEsol tests outside metals, a quarter of the coverage moved a line by 0.14 to 0.37 eV, or 14 to 27% of the species' change to the vacuum level. A line also depends on its structure: bonds 0.02 Å shorter moved one molecule's Hf 4f by 0.22 eV.", "substrate": {"about": "Its own lines are of a hole in a supercell of 64 atoms of the bulk crystal, at the slab's calculated lattice. The scales' crystals have lattices of their own, so even a pure metal's line can differ a little from the one that sets its scale.", "binding_energy_eV": {"Ir 4f7/2": {"r²SCAN": 60.81, "RPBE": 60.81, "PBEsol": 60.81}}, "clean_face's_work_function_eV": {"r²SCAN": 5.71, "RPBE": 5.47, "PBEsol": 5.73}, "work_function_with_the_species_in_r²SCAN_eV": 5.8}, "lines": [{"line": "W 4f7/2", "atom": "W1", "which_is": "W in Cl3OW, bonded to O and 3 Cl, and to O and Ir of the surface", "atoms_like_it_with_itself": 1, "bond_lengths_ang": {"O": [1.69], "Cl": [2.37, 2.39, 2.4], "surface O": [1.78], "surface Ir": [3.2]}, "height_over_the_clean_face's_outermost_heavy_atom_ang": 1.6, "binding_energy_eV": {"r²SCAN": 33.57, "RPBE": 33.4, "PBEsol": 33.35}, "shifts": [{"from": "free WOCl4's W bonded to O and 4 Cl", "eV": {"r²SCAN": -3.61, "RPBE": -3.54, "PBEsol": -3.33}, "initial-state_part_in_r²SCAN_eV": -0.53, "final-state_part_in_r²SCAN_eV": -3.08}], "in_r²SCAN": {"bader_charge_without_and_with_the_hole_e": [2.55, 2.17], "species'_gain_of_bader_electrons_with_the_hole": 1.12, "correction_for_the_hole's_images_already_included_eV": 0.0}}, {"line": "Cl 2p3/2", "atom": "Cl2", "which_is": "Cl, bonded to Ir of the surface", "atoms_like_it_with_itself": 1, "bond_lengths_ang": {"surface Ir": [2.31]}, "height_over_the_clean_face's_outermost_heavy_atom_ang": 1.1, "binding_energy_eV": {"r²SCAN": 196.82, "RPBE": 196.98, "PBEsol": 197.04}, "shifts": [{"from": "free WOCl4's Cl bonded to W", "eV": {"r²SCAN": -3.48, "RPBE": -3.45, "PBEsol": -3.24}, "initial-state_part_in_r²SCAN_eV": -0.8, "final-state_part_in_r²SCAN_eV": -2.68}], "in_r²SCAN": {"bader_charge_without_and_with_the_hole_e": [-0.38, 0.06], "species'_gain_of_bader_electrons_with_the_hole": 0.64, "correction_for_the_hole's_images_already_included_eV": -0.01}}, {"line": "O 1s", "atom": "O3", "which_is": "O in Cl3OW, bonded to W", "atoms_like_it_with_itself": 1, "bond_lengths_ang": {"W": [1.69]}, "height_over_the_clean_face's_outermost_heavy_atom_ang": 3.3, "binding_energy_eV": {"r²SCAN": 530.33, "RPBE": 530.34, "PBEsol": 530.46}, "shifts": [{"from": "free WOCl4's O bonded to W", "eV": {"r²SCAN": -2.81, "RPBE": -2.86, "PBEsol": -2.68}, "initial-state_part_in_r²SCAN_eV": -0.29, "final-state_part_in_r²SCAN_eV": -2.52}], "in_r²SCAN": {"bader_charge_without_and_with_the_hole_e": [-0.76, -0.56], "species'_gain_of_bader_electrons_with_the_hole": 0.92, "correction_for_the_hole's_images_already_included_eV": -0.01}}, {"line": "Cl 2p3/2", "atom": "Cl4", "which_is": "Cl in Cl3OW, bonded to W, and to Ir of the surface", "atoms_like_it_with_itself": 3, "bond_lengths_ang": {"W": [2.39], "surface Ir": [2.49]}, "height_over_the_clean_face's_outermost_heavy_atom_ang": 1.3, "binding_energy_eV": {"r²SCAN": 198.69, "RPBE": 198.76, "PBEsol": 198.79}, "shifts": [{"from": "free WOCl4's Cl bonded to W", "eV": {"r²SCAN": -1.6, "RPBE": -1.67, "PBEsol": -1.49}, "initial-state_part_in_r²SCAN_eV": 0.86, "final-state_part_in_r²SCAN_eV": -2.46}], "in_r²SCAN": {"bader_charge_without_and_with_the_hole_e": [-0.44, 0.02], "species'_gain_of_bader_electrons_with_the_hole": 0.68, "range_of_the_like_atoms'_initial-state_shifts_from_this_one_eV": [-0.12, 0.0], "correction_for_the_hole's_images_already_included_eV": -0.01}}, {"line": "Ir 4f7/2", "atom": "Ir5", "which_is": "surface Ir bonded to 9 Ir, and to Cl and W of the species", "atoms_like_it_with_itself": 1, "bond_lengths_ang": {"Ir": "2.66 to 2.82", "species Cl": [2.66], "species W": [3.2]}, "height_over_the_clean_face's_outermost_heavy_atom_ang": -1.2, "binding_energy_eV": {"r²SCAN": 60.45, "RPBE": 60.46, "PBEsol": 60.47}, "shifts": [{"from": "the substrate's own line", "eV": {"r²SCAN": -0.36, "RPBE": -0.35, "PBEsol": -0.34}, "initial-state_part_in_r²SCAN_eV": -0.36, "final-state_part_in_r²SCAN_eV": 0.0}], "in_r²SCAN": {"bader_charge_without_and_with_the_hole_e": [-0.05, -0.19], "correction_for_the_hole's_images_already_included_eV": 0.0}}, {"line": "O 1s", "atom": "O6", "which_is": "surface O bonded to Ir, and to W of the species", "atoms_like_it_with_itself": 1, "bond_lengths_ang": {"Ir": [2.04], "species W": [1.78]}, "height_over_the_clean_face's_outermost_heavy_atom_ang": 0.8, "binding_energy_eV": {"r²SCAN": 530.29, "RPBE": 530.35, "PBEsol": 530.53}, "in_r²SCAN": {"bader_charge_without_and_with_the_hole_e": [-0.87, -0.64], "correction_for_the_hole's_images_already_included_eV": 0.0}}, {"line": "Ir 4f7/2", "atom": "Ir7", "which_is": "surface Ir bonded to 9 Ir, and to Cl of the species", "atoms_like_it_with_itself": 3, "bond_lengths_ang": {"Ir": "2.69 to 2.76", "species Cl": [2.31]}, "height_over_the_clean_face's_outermost_heavy_atom_ang": -1.2, "binding_energy_eV": {"r²SCAN": 60.55, "RPBE": 60.57, "PBEsol": 60.58}, "shifts": [{"from": "the substrate's own line", "eV": {"r²SCAN": -0.26, "RPBE": -0.24, "PBEsol": -0.23}, "initial-state_part_in_r²SCAN_eV": -0.29, "final-state_part_in_r²SCAN_eV": 0.03}], "in_r²SCAN": {"bader_charge_without_and_with_the_hole_e": [0.14, -0.03], "range_of_the_like_atoms'_initial-state_shifts_from_this_one_eV": [-0.13, 0.09], "correction_for_the_hole's_images_already_included_eV": 0.0}}], "agreement_of_the_functionals": {"shifts_whose_sign_they_agree_on": 6, "shifts_whose_sign_they_disagree_on": 0, "their_mean_span": "0.15 eV, or 8% of the shifts' mean size"}, "clean_face's_top_atoms'_binding_energies_in_r²SCAN_eV": ["O bonded to 3 Ir, 0.0 Å deep: 530.22", "Ir bonded to O and 9 Ir, 1.2 Å deep: 60.71", "Ir bonded to 9 Ir, 1.3 Å deep: 60.08", "Ir bonded to 12 Ir, 3.4 Å deep: 60.88"], "structure": {"about": "In Å, with z along the outward normal. The atoms with lines are numbered, and the rest of the species and the slab's nearest atoms follow.", "cell_ang": [[10.844, 0.0, 0.0], [-5.422, 9.391, 0.0], [0.0, 0.0, 22.0]], "atoms": ["W1 0.00 0.00 0.00", "Cl2 3.73 -1.30 -0.54", "O3 0.14 -0.26 1.66", "Cl4 1.91 1.40 -0.33", "Ir5 -0.72 1.31 -2.82", "O6 0.77 -1.38 -0.82", "Ir7 3.40 -1.10 -2.82", "Cl -2.12 -1.08 -0.36", "Cl -1.23 2.00 -0.31", "Ir 0.68 -1.14 -2.84", "Ir -2.04 -1.09 -2.81", "Ir 2.03 1.29 -2.82", "Ir -2.08 3.60 -2.88", "Ir 0.67 3.60 -2.91", "Ir -3.40 1.31 -2.86", "Ir -0.68 -0.30 -4.99", "Ir 2.03 -0.31 -4.99", "Ir -2.06 2.05 -5.06", "Ir 0.67 2.04 -5.03", "Ir 3.38 -2.64 -5.05", "Ir 4.72 -0.31 -5.05", "Ir 6.11 -1.15 -2.84", "Ir 4.80 -3.44 -2.83", "Ir 4.71 1.31 -2.83", "Ir 1.99 -3.46 -2.85", "O -2.03 5.17 -1.59", "O -4.75 0.47 -1.60", "Ir -0.66 -3.47 -2.85", "O -2.06 -4.21 -1.57"]}, "run_times": ["the ground state of a slab in VASP, in PBEsol and then RPBE and then r²SCAN (74 atoms): 4,007 s on 16 vCPUs (AMD EPYC).", "a core hole of a slab in VASP, in PBEsol and then RPBE and then r²SCAN, 7 runs (74 atoms): 2,094 to 4,820 s each on 16 vCPUs (AMD EPYC, Intel Xeon)."]}